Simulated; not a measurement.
{"formula": "Cd4Te3Se", "space_group": "R3m", "property": "shifts of the vibrations at Γ with pressure", "method": {"name": "harmonic modes at Γ, from force constants by displacements in r²SCAN+rVV10, in cells with 2% less and more volume, with the shape and atoms relaxed", "program": "The DFT code, with our own scripts for the modes and their slopes", "known_error": "In our tests on 14 insulators without moments, half of 62 measured slopes, all under 10 cm⁻¹ per GPa, were met within 0.4, and nine in ten within 1.1."}, "notes": ["A Grüneisen parameter is −d ln ν/d ln V, and a slope is that times the frequency over the bulk modulus, both at zero pressure and 0 K.", "Under 50 cm⁻¹ neither a Grüneisen parameter nor a slope counts as a value, since a small error in the forces can change them much.", "In our tests, two codes' Grüneisen parameters differed by up to 0.15 for lines above 170 cm⁻¹, and mostly by up to 0.4 for those from 90 to 150, and none under 90 was compared. For a line near 90 cm⁻¹ that pressure softens fast, they were −5.9 and −4.4.", "Polar modes are taken at their transverse frequencies.", "The values leave out spin–orbit coupling.", "The remaining notes are on the crystal's structure and ground state.", "Without spin–orbit coupling, a narrow gap in r²SCAN+rVV10 of a compound of Sb, Te, Hg or Tl can be too wide as well as too narrow.", "With spin–orbit coupling a gap in r²SCAN+rVV10 is usually too narrow, so it needn't be nearer the real one than the gap without."], "values": {"highest_mode_slope_cm-1_per_GPa": 5.4, "highest_mode_gruneisen_parameter": 1.3, "least_gruneisen_parameter_of_modes_from_50_cm-1": 0.6, "modes": [{"frequency_cm-1": 23, "symmetry": "E", "allowed_in": "Raman and infrared", "gruneisen_parameter": null, "slope_cm-1_per_GPa": null, "kinetic_energy_and_motion": "Cd 52%, Te 44%"}, {"frequency_cm-1": 24, "symmetry": "E", "allowed_in": "Raman and infrared", "gruneisen_parameter": null, "slope_cm-1_per_GPa": null, "kinetic_energy_and_motion": "Cd 52%, Te 45%"}, {"frequency_cm-1": 29, "symmetry": "E", "allowed_in": "Raman and infrared", "gruneisen_parameter": null, "slope_cm-1_per_GPa": null, "kinetic_energy_and_motion": "Cd 61%, Se 21%, Te 19%"}, {"frequency_cm-1": 72, "symmetry": "A1", "allowed_in": "Raman and infrared", "gruneisen_parameter": 0.9, "slope_cm-1_per_GPa": 1.4, "kinetic_energy_and_motion": "Cd 51%, Te 46%"}, {"frequency_cm-1": 76, "symmetry": "A1", "allowed_in": "Raman and infrared", "gruneisen_parameter": 1.1, "slope_cm-1_per_GPa": 1.9, "kinetic_energy_and_motion": "Cd 58%, Te 27%, Se 15%"}, {"frequency_cm-1": 111, "symmetry": "A1", "allowed_in": "Raman and infrared", "gruneisen_parameter": 0.6, "slope_cm-1_per_GPa": 1.4, "kinetic_energy_and_motion": "Cd 70%, Te 22%"}, {"frequency_cm-1": 144, "symmetry": "A1", "allowed_in": "Raman and infrared", "gruneisen_parameter": 1.8, "slope_cm-1_per_GPa": 5.6, "kinetic_energy_and_motion": "Te 54%, Cd 45%; stretches Cd–Te"}, {"frequency_cm-1": 145, "symmetry": "E", "allowed_in": "Raman and infrared", "gruneisen_parameter": 1.8, "slope_cm-1_per_GPa": 5.8, "kinetic_energy_and_motion": "Cd 51%, Te 37%; stretches Cd–Te"}, {"frequency_cm-1": 147, "symmetry": "E", "allowed_in": "Raman and infrared", "gruneisen_parameter": 1.8, "slope_cm-1_per_GPa": 5.8, "kinetic_energy_and_motion": "Cd 49%, Te 48%; stretches Cd–Te"}, {"frequency_cm-1": 147, "symmetry": "E", "allowed_in": "Raman and infrared", "gruneisen_parameter": 1.9, "slope_cm-1_per_GPa": 6.1, "kinetic_energy_and_motion": "Cd 47%, Te 44%; stretches Cd–Te"}, {"frequency_cm-1": 150, "symmetry": "E", "allowed_in": "Raman and infrared", "gruneisen_parameter": 2.2, "slope_cm-1_per_GPa": 7.4, "kinetic_energy_and_motion": "Se 40%, Cd 39%, Te 21%; stretches Cd–Se and Cd–Te"}, {"frequency_cm-1": 153, "symmetry": "A1", "allowed_in": "Raman and infrared", "gruneisen_parameter": 1.7, "slope_cm-1_per_GPa": 5.7, "kinetic_energy_and_motion": "Te 53%, Cd 42%; stretches Cd–Te"}, {"frequency_cm-1": 161, "symmetry": "A1", "allowed_in": "Raman and infrared", "gruneisen_parameter": 1.4, "slope_cm-1_per_GPa": 4.8, "kinetic_energy_and_motion": "Te 51%, Cd 48%; stretches Cd–Te"}, {"frequency_cm-1": 185, "symmetry": "A1", "allowed_in": "Raman and infrared", "gruneisen_parameter": 1.3, "slope_cm-1_per_GPa": 5.4, "kinetic_energy_and_motion": "Se 60%, Cd 36%; stretches Cd–Se"}], "bulk_modulus_GPa": 45, "percent_change_of_axes_for_1_percent_of_volume": {"a": 0.34, "c": 0.32}}, "structure": {"cell": {"a": 4.536, "c": 44.43}, "sites": [["Cd", "3a", 0, 0, 0], ["Cd", "3a", 0, 0, 0.2473], ["Cd", "3a", 0, 0, 0.4948], ["Cd", "3a", 0, 0, 0.7424], ["Te", "3a", 0, 0, 0.184], ["Te", "3a", 0, 0, 0.4315], ["Te", "3a", 0, 0, 0.9364], ["Se", "3a", 0, 0, 0.6829]], "relaxed_in": "r²SCAN+rVV10", "starting_structure": "a calculated one from the Alexandria database"}, "ground_state": {"method": "r²SCAN+rVV10", "program": "dft", "energy_above_hull_meV_per_atom": 14, "magnetic_order": "none"}, "notes_on_the_results": {"notes": ["A separate calculation of its harmonic spectrum, by frozen waves, found no imaginary mode at its own wavevectors.", "The remaining notes are on the crystal's structure and ground state.", "Another structure of this formula, one from the Materials Project in space group Pmm2, lies 6 meV per atom below the crystal."]}, "run_times": {"this_property": ["r²SCAN+rVV10 relaxation in a fixed cell, 5 runs (8 atoms, 128 k-points): from 8 s (1 step) to 16 s (4 steps) on 16 vCPUs (AMD EPYC), summing to 64 s.", "r²SCAN+rVV10 finite-difference Γ-point phonons with their ground state, 4 runs (8 atoms): from 78 s (128 k-points) to 4.9 min (675 k-points) on 16 vCPUs (AMD EPYC), summing to 16 min.", "Together these used 4.5 vCPU-hours."]}}